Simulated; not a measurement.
{"formula": "LaRu2Ga3", "space_group": "Cmcm", "property": "relaxed structure and formation energy", "method": {"name": "r²SCAN", "program": "dft", "known_error": "On alloys and other crystals with few anions or none in our tests, it missed measured formation enthalpies by 0.05 eV per atom and volumes by 1.5% on average. Its competing phases and elements may have used any of our builds. Put on one zero, their energies agreed within 0.13 meV per atom in nine of ten, but about one magnetic run in fifty ended in another state."}, "notes": ["A learned potential took the relaxation's first steps, and DFT finished it. No distortion of lower symmetry was looked for, except any that an order of spins or orbitals brings, so the crystal may be unstable against one.", "The hull is built from a list of measured and predicted phases of these elements, in the same method. Most of those were relaxed by a learned potential and then loosely by DFT, which in a few left the potential's cell as it was.", "In our tests the cohesive energies of 22 transition metals missed by 0.4 eV per atom on average, and a compound carries its elements' errors in proportion.", "The states at the Fermi level are averaged over about 0.1 eV.", "A label such as Ga1 counts that element's sites, in the structure's order.", "The formation energy is relative to double hcp La, hcp Ru and α-Ga.", "Our list of phases has no other structure of this formula, so none was compared."], "values": {"formation_energy_eV_per_atom": -0.54, "energy_above_hull_meV_per_atom": 0, "cohesive_energy_eV_per_atom": 4.71, "band_gap_eV": 0.0, "states_at_fermi_level_per_eV_per_atom": 0.54, "unenhanced_sommerfeld_coefficient_mJ_per_K2_per_mol_of_atoms": 1.26, "density_g_per_cm3": 8.32, "volume_Å3_per_atom": 18.31, "magnetic_order": "none", "dimensions_of_bonding": 3, "is_polar": false, "nearest_neighbours_Å": {"Ru–Ga": 2.47, "La–Ga": 3.05}, "neighbours": {"La": "11 Ga at 3.05 to 3.67 Å, 8 Ru (4 at 3.45 and 4 at 3.63 Å) and 2 La at 3.79 Å", "Ru": "6 Ga (2 at 2.47, 2 at 2.51 and 2 at 2.62 Å), 2 Ru at 2.88 Å and 2 La at 3.45 Å", "Ga1": "4 Ru at 2.51 Å, 4 Ga (2 at 2.55 and 2 at 2.99 Å) and 1 La at 3.05 Å", "Ga2": "4 Ru (2 at 2.47 and 2 at 2.62 Å), 1 Ga at 2.55 Å and 4 La (1 at 3.23, 2 at 3.44 and 1 at 3.45 Å) [2 more Ga at 3.19 Å]"}, "lowest_mixture_of_other_formulas": [{"formula": "LaRuGa2", "space_group": "Pnma", "share_of_atoms": 0.667, "formation_energy_eV_per_atom": -0.643, "structure_is_from": "OQMD"}, {"formula": "RuGa2", "space_group": "Fddd", "share_of_atoms": 0.25, "formation_energy_eV_per_atom": -0.439, "structure_is_from": "the Materials Project"}, {"formula": "Ru", "share_of_atoms": 0.083}], "energy_above_that_mixture_meV_per_atom": -2}, "structure": {"cell": {"a": 9.804, "b": 7.77, "c": 5.768}, "sites": [["La", "4c", 0, 0.1583, 0.25], ["Ru", "8e", 0.2938, 0, 0], ["Ga", "4c", 0, 0.5505, 0.25], ["Ga", "8g", 0.1852, 0.7807, 0.25]], "relaxed_in": "r²SCAN", "before_relaxation": {"source": "a calculated one from the Alexandria database", "space_group": "Cmcm", "cell": {"a": 9.709, "b": 7.904, "c": 5.822}, "sites": [["La", "4c", 0, 0.154, 0.25], ["Ru", "8e", 0.2889, 0, 0], ["Ga", "4c", 0, 0.5401, 0.25], ["Ga", "8g", 0.1818, 0.779, 0.25]]}}, "notes_on_the_results": {"notes": ["The relaxed crystal is itself among the listed phases, one from Alexandria.", "No lower state came from starting with parallel or opposed spins."]}, "run_times": {"relaxation_and_ground_state": ["The learned potential PET-MAD, first guess at the structure, which DFT may not use (12 atoms): 12 s on 4 vCPUs (Intel Xeon).", "r²SCAN single point, 8 runs (12 atoms): from 13 s (144 k-points, light settings) to 35 s (144 k-points, spin-polarised, light settings) on 4 vCPUs (AMD EPYC), summing to 3.0 min.", "r²SCAN single point, 4 runs: from 11 s (12 atoms, 144 k-points, spin-polarised, light settings) to 20 s (24 atoms, 96 k-points, spin-polarised, light settings) on 16 vCPUs (AMD EPYC), summing to 57 s.", "r²SCAN relaxation (12 atoms, 180 k-points, 4 steps): 9 s on 16 vCPUs (AMD EPYC).", "r²SCAN single point with band energies (12 atoms, 200 k-points, bands at 197 k-points): 14 s on 16 vCPUs (AMD EPYC).", "Together these used 34 vCPU-minutes."]}}